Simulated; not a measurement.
{"formula": "ZrO2", "space_group": "P2_1/c", "property": "point defect", "of": {"defect": "Co on Zr's site"}, "method": {"name": "r²SCAN supercell at one k-point, searched from several starting structures in PBEsol, relaxed in VASP, given its energies by single points in our DFT code, corrected for its size, and set against HSE06's band edges", "program": "VASP 6.6.1 for the supercells' structures, with our DFT code for their energies, our DFT code for the band edges and the permittivity, and pydefect 0.10.1 for the correction", "known_error": "Twenty-nine levels of Ti to Cu, nearly all in tetrahedral semiconductors, were 0.2 eV from measured ones on average, but both in gaps of over 3.5 eV were 0.8 too high; formation energies were 0.5 eV off for Schottky and Frenkel pairs, nearly all in halides, and a like calculation of neutral oxygen vacancies was 0.8 eV off. All those tests but the oxygen vacancies' had VASP's energies for the supercells, and not our DFT code's. The cells weren't relaxed again in our DFT code, which would usually change the energies only slightly. A capture's relaxation and emission peak are more sensitive to that."}, "notes": ["Charges from +3 to −3 were calculated, in a supercell of 72 atoms whose images lie 9.6 Å apart. There, at one mean-value k-point, away from Γ, VASP relaxed 38 defect structures with PBEsol, and then, with r²SCAN, the best at each charge that the defect held. A relaxation stops, often at its first step in the second functional, once it is predicted to gain under 4 meV more in the first or 8 meV in the second, and that gain is counted. One that runs out of steps may have up to 50 meV left. The size correction (after Kumagai and Oba) uses a static permittivity of 17 to 23 by axis.", "The remaining notes are on the crystal's structure and ground state.", "The gap in r²SCAN is typically 20 to 30% too narrow, by our tests."], "caution": "The crystal's structure or ground state is in some doubt; see the notes after the results.", "structure": {"cell": {"a": 5.154, "b": 5.226, "c": 5.331, "beta": 99.41}, "sites": [["Zr", "4e", 0.2239, 0.0421, 0.2903], ["O", "4e", 0.0503, 0.7573, 0.0222], ["O", "4e", 0.4311, 0.1671, 0.6554]], "relaxed_in": "r²SCAN", "starting_structure": "a calculated one from the Open Quantum Materials Database"}, "values": {"host_band_gap_eV": 5.21, "stable_charges": [2, 1, 0, -1, -2, -3], "transition_levels": [{"charges": "+2/+1", "above_valence_band_eV": 0.69, "below_conduction_band_eV": 4.52}, {"charges": "+1/0", "above_valence_band_eV": 1.01, "below_conduction_band_eV": 4.19}, {"charges": "0/-1", "above_valence_band_eV": 1.48, "below_conduction_band_eV": 3.73}, {"charges": "-1/-2", "above_valence_band_eV": 2.43, "below_conduction_band_eV": 2.77}, {"charges": "-2/-3", "above_valence_band_eV": 5.08, "below_conduction_band_eV": 0.12}], "formation_energy_with_fermi_level_at_valence_band_top_eV": {"+3": 1.08, "+2": 0.96, "+1": 1.65, "0": 2.66, "-1": 4.14, "-2": 6.57, "-3": 11.65}, "formation_energy_with_fermi_level_in_mid_gap_eV": 1.36, "growth_for_these_energies": {"favours_the_defect": "most", "chemical_potentials_from_elements_at_0_K_eV": {"Co": -1.72, "Zr": -9.03}, "in_equilibrium_with": ["O₂ gas at 1000 K and 1 bar", "solid Co₃O₄ from the Materials Project"]}, "unpaired_electrons": {"+2": 1, "+1": 2, "0": null, "-1": 4, "-2": 3, "-3": 2}, "capture_of_a_carrier": {"charge_before": -1, "captures": "electron", "zero_phonon_line_eV": 2.77, "relaxation_energy_eV": 0.82, "mean_phonon_energy_meV": 69, "huang_rhys_factor": 11.8, "classical_barrier_to_nonradiative_capture_eV": 1.16, "emission_peak_if_radiative_eV": 1.95, "emission_width_at_300_K_eV": 0.6}}, "ground_state": {"method": "r²SCAN", "program": "our DFT code", "energy_above_hull_meV_per_atom": 0, "magnetic_order": "none"}, "notes_on_the_results": {"notes": ["Aligned by the mean electrostatic potential, HSE06's valence-band top lies 0.70 eV below r²SCAN's, and its conduction-band bottom 0.36 eV above r²SCAN's, whose gap is 4.15 eV with the supercell's settings. Unless it is said below, a deep level stays put while those edges move, so its depth changes by that edge's shift.", "The formation energies and levels are from single points in our DFT code with r²SCAN, at the same k-point, on the structures that VASP relaxed: the perfect cell's and the defect's at charges of +3, +2, +1, 0, −1, −2 and −3. The elements' energies are our DFT code's too, as the chemical potentials are. The structures, the spins, the orbitals that decide which states count and the relaxation that follows a capture are VASP's. So are r²SCAN's own gap and band edges above.", "At a charge of −1, with four unpaired electrons and 78% of the atoms' spin on one Co, it has 6 O at 1.91 to 2.41 Å, where Zr had 7 O at 2.05 to 2.27 Å (of which 1 O is now 2.49 Å away). At a charge of −2, with three unpaired electrons and 91% of the atoms' spin on one Co, it has 7 O at 2.05 to 2.48 Å, where Zr had 7 O at 2.05 to 2.27 Å. At a charge of 0, with one unpaired electron and 75% of the atoms' spin on one Co, it has 6 O at 1.81 to 2.27 Å, where Zr had 7 O at 2.05 to 2.27 Å (of which 1 O is now 2.92 Å away), and lies 0.3 Å off the site. At a charge of +1, with two unpaired electrons and 63% of the atoms' spin on one Co, it has 6 O at 1.73 to 2.13 Å, where Zr had 7 O at 2.05 to 2.27 Å (of which 1 O is now 2.97 Å away), and lies 0.4 Å off the site. At a charge of −3, with two unpaired electrons and 89% of the atoms' spin on one Co, it has 5 O at 1.99 to 2.33 Å, where Zr had 7 O at 2.05 to 2.27 Å (of which 2 O are now 2.57 to 2.86 Å away), and lies 0.4 Å off the site.", "At a charge of +3 it or the atoms near it can rearrange, but the best such structure that was found misses being stable by 0.11 eV where it comes nearest: it has 7 O at 1.90 to 2.08 Å, where Zr had 7 O at 2.05 to 2.27 Å, and lies 0.3 Å off the site, and 2 O atoms have moved 0.7 to 0.8 Å off their sites, and two O have formed a bond of 1.43 Å.", "At a charge of −1 the defect can capture an electron from the conduction-band bottom, which frees 2.77 eV. The atoms then move, by 1.6 amu^½ Å in mass-weighted distance, and give 0.82 eV to phonons, so the emission peaks at 1.95 eV. Of that relaxation, 0.32 eV is the correction for the cell's size, mostly for the ions' polarisation beyond it. The motion and its forces are only those within the cell. By the forces that set off that motion, the phonons' mean energy is 69 meV, and so the Huang–Rhys factor is 12. That makes the band 0.56 eV wide at half its height in the cold, and 0.60 eV at 300 K. The two states' parabolas cross 1.2 eV up, which is the classical barrier to capture without light. Any error in HSE06's gap passes into these energies. Stiff modes rule the phonons' mean energy, so the Huang–Rhys factor is a lower bound. This isn't the light of a transition within Co's own d or f shells, which wasn't calculated. In our tests in GaN, this method's emission peaks were 0.15 to 0.9 eV too low.", "Where Co has a partly filled d or f shell, its levels are less sure, since r²SCAN misplaces such a shell. The spin isn't settled, since with five unpaired electrons the charge of 0 lies only about 0.11 eV higher than with one. That near the conduction-band bottom, and at so high a charge, (−2/−3) may not lie in the gap at all, given the error of the correction for the cell's size.", "O₂ is taken as no richer than at 1000 K and 1 bar, and all else is at 0 K. With the Fermi level less than 1.92 eV below the conduction-band bottom its energy is below zero, so it would form until it had pushed the Fermi level back.", "The level (+2/+1) lies inside r²SCAN's own valence band, and would leave the gap if it moved with that edge to HSE06's. The level (−2/−3) lies inside r²SCAN's own conduction band, and would leave the gap if it moved with that edge to HSE06's. Its structure at a charge of +2 isn't described here, and may differ by bonds that are broken or made. Only the nearest neighbours are listed, so longer bonds may be left out. HSE06 often makes so wide a gap too narrow, by a few tenths of an eV or, in the widest, by over 2 eV, so levels may lie further from one edge or both than is given, and one just inside the true gap may be missed. The edges' error also passes into the formation energies of charged states, and of those with a shallow or localised carrier.", "The remaining notes are on the crystal's structure and ground state.", "The crystal's relaxation moved far from the starting structure."]}, "run_times": {"this_property": ["Our DFT code, r²SCAN single point (12 atoms, 72 k-points): 22 s on 4 vCPUs (Intel Xeon).", "Our DFT code, HSE06 single point with band energies (12 atoms, 40 k-points, bands at 3 k-points): 31 s on 16 vCPUs (AMD EPYC).", "Our DFT code, r²SCAN single point with band energies (12 atoms, 126 k-points, bands at 4 k-points): 12 s on 4 vCPUs (Intel Xeon).", "Our DFT code, r²SCAN DFPT Γ-point phonons, permittivity and Born charges with their ground state (12 atoms, 72 k-points, further k-points of its own for the field's response): 23 s on 16 vCPUs (AMD EPYC).", "pydefect, finite-size charge corrections, 46 runs: 2 to 3 s each on 4 vCPUs, summing to 2.2 min.", "Our DFT code, r²SCAN single point, 8 runs (72 atoms, 1 k-point): from 22 s to 74 s (spin-polarised, charged cell) on 4 vCPUs (Intel Xeon), summing to 7.0 min.", "Its runs, timed or not, include those on the perfect crystal, and any on an element, but not those behind its hull of competing phases."]}}